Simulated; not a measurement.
{"formula": "MnGa4", "space_group": "Im-3m", "property": "sound speeds, the Debye temperature, and rough estimates of the thermal conductivity", "method": {"name": "Christoffel's equation for sound, starting from the crystal as relaxed in PBE+D3", "program": "dft", "run_in": "PBE+D3", "by_quantity": ["Debye temperature, longitudinal speed of sound, transverse speed of sound: PBE+D3, from the elastic constants"], "in_general": "The elastic constants, from strained cells in the ground state's own method, give the speeds and the Debye temperature. Cahill's model gives the conductivity of a glass, and Slack's formula a rough one for the crystal, with no scattering calculated and the anharmonicity guessed from Poisson's ratio. In our test on 51 measured crystals, with r²SCAN's elastic constants, Slack's was typically off by a factor of 2.6, either way. The ground state's own program gives the stresses. Our own scripts fit the elastic constants to them, and apply the published formulas."}, "values": {"longitudinal_sound_speed_of_a_polycrystal_in_km/s": 5.42, "shear_sound_speed_of_a_polycrystal_in_km/s": 3.28, "Debye_mean_of_the_sound_speeds_in_km/s": 3.62, "highest_sound_speed_in_any_direction_in_km/s": 5.52, "lowest_sound_speed_in_any_direction_in_km/s": 3.11, "acoustic_impedance_of_a_polycrystal_in_MRayl": 35.4, "Debye_temperature_from_the_elastic_constants_in_K": 419, "least_lattice_thermal_conductivity_at_300_K_by_Cahill's_model_in_W/(m_K)": 0.9, "lattice_thermal_conductivity_at_300_K_by_Slack's_formula_in_W/(m_K)": null}, "structure": {"cell": {"a": 5.54}, "sites": [["Mn", "2a", 0, 0, 0], ["Ga", "8c", 0.25, 0.25, 0.25]], "relaxed_in": "PBE+D3", "starting_structure": "a calculated one from the Materials Project"}, "notes_on_the_results": {"notes": ["Sound, from the elastic constants by the DFT code's PBE+D3: in a polycrystal 5.42 km/s lengthwise and 3.28 in shear, from a bulk modulus of 98.4 GPa, a shear modulus of 70.0 GPa and a density of 6.52 g/cm³. Its acoustic impedance is 35.4 MRayl.", "The three waves' speeds in km/s are 5.29, 3.40 and 3.40 along a. Over all directions they range from 3.11 to 5.52.", "Debye temperature: 419 K, from a mean speed of 3.62 km/s, which is over the single crystal's directions and weights the slowest waves most.", "Cahill's model gives 0.90 W/(m K) at 300 K for the conductivity that its lattice would have as a glass, which is roughly the least that it could have.", "In PBE+D3 it is a metal, whose electrons carry and scatter heat, so Slack's estimate is left out."]}, "run_times": {"this_calculation": ["PBE+D3 relaxation in a fixed cell for the elastic constants, 3 runs (10 atoms, 12×12×12 k-mesh, spin-polarised, 1 step): 50 s to 2.2 min each on 16 vCPUs, summing to 4.0 min."]}}